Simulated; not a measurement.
{"material": "amorphous HfMgO₃ on monolayer MoTe₂", "family": "amorphous insulators on monolayer channels", "design": {"channel": "MoTe2", "host": "Hf", "guest": "Mg", "share": 0.5, "nitrogen": 0}, "what": "one cell of amorphous HfMgO₃", "formula": "Hf22Mg22O66", "method": "Quenched from the melt with the learned potential PET-MAD, which also gave the vibrations, and relaxed with its cell in r²SCAN (our DFT code). The gap with vibrations is from one snapshot, so its difference from the gap at rest is noisy. A gap is at Γ. It passes over one filled level for every 20 anions, and up to as many empty ones that are spread over fewer than ten atoms. The optical permittivity is from r²SCAN in VASP.", "check_against_measurements": {"summary": "This method failed its check, against 20 barriers for holes by photoemission on MoS₂ and WS₂ of one or more layers. A change of insulator was 1.31 eV off (root mean square), where 0.5 was allowed and predicting no change gives 1.28. The values were 1.0 eV off, and the worst, one each of TiO₂ and ZnO, 2.5 eV. Three changes of channel on silica were 0.95 eV off, against 0.57. Six conduction edges by internal photoemission were from 0.4 eV too low to 1.4 eV too high. These figures are from before hydrogen was tethered to the anions in the melt. The channel's gap, which the barrier for electrons subtracts, is unchecked, as are the density, the permittivity and the bonds.", "properties": {}}, "caveats": ["By our own rule, a cell is partly crystallised if its cations' strongest Bragg peak is over half a perfect crystal's. Glassy ones have 0.15 to 0.4 of it, and some lie between.", "The hybrid's gaps of these glasses can miss those of real films by about 2 eV either way. Silica's is 9.9 eV against a measured 8.9 (Afanas'ev and Stesmans, 2000)."], "quench_ps": 13.8, "partly_crystallised": false, "density_g_cm3": 6.991, "optical_permittivity_zz": 3.63, "gap_ev": {"r2scan": 4.486, "hse06": 5.504, "dielectric_dependent_pbe0": 6.486, "dielectric_dependent_pbe0_with_vibrations": 6.155}, "cations": {"Hf": {"anions_around": 6.227, "median_bond_angstrom": 2.112}, "Mg": {"anions_around": 4.909, "median_bond_angstrom": 2.039}}, "largest_force_left_ev_angstrom": 0.063, "structure_from_learned_potential": {"lattice_angstrom": [[10.96, 0.0, 0.0], [0.0, 10.96, 0.0], [0.0, 0.0, 10.96]], "sites_fractional": [["O", 0.1832, 0.2519, 0.9611], ["O", 0.4103, 0.8521, 0.7297], ["O", 0.9454, 0.9792, 0.7573], ["Mg", 0.6522, 0.7961, 0.2455], ["O", 0.5728, 0.0015, 0.8356], ["Hf", 0.8858, 0.9288, 0.0986], ["O", 0.6935, 0.9495, 0.1497], ["O", 0.0992, 0.5252, 0.0212], ["O", 0.9306, 0.5877, 0.5912], ["Mg", 0.7013, 0.4367, 0.8942], ["O", 0.528, 0.1778, 0.3816], ["Hf", 0.6882, 0.7552, 0.5043], ["O", 0.4458, 0.4319, 0.9851], ["O", 0.4891, 0.1189, 0.6163], ["Hf", 0.4981, 0.6085, 0.0593], ["O", 0.9209, 0.2641, 0.9904], ["Hf", 0.3869, 0.0356, 0.7585], ["Mg", 0.5896, 0.1942, 0.7873], ["Hf", 0.25, 0.2372, 0.2854], ["Hf", 0.7741, 0.1774, 0.0399], ["Hf", 0.2976, 0.7649, 0.6209], ["O", 0.3177, 0.3537, 0.6562], ["O", 0.2988, 0.198, 0.4559], ["Hf", 0.8795, 0.169, 0.594], ["O", 0.0436, 0.9787, 0.0097], ["O", 0.558, 0.3516, 0.6852], ["O", 0.7706, 0.8614, 0.3768], ["O", 0.387, 0.4378, 0.4202], ["O", 0.9868, 0.9144, 0.2529], ["O", 0.8912, 0.1052, 0.1695], ["O", 0.3147, 0.5862, 0.0996], ["Hf", 0.017, 0.3948, 0.3329], ["O", 0.2814, 0.9857, 0.9156], ["O", 0.0778, 0.2253, 0.3609], ["O", 0.459, 0.7677, 0.9588], ["O", 0.5788, 0.4796, 0.1882], ["Mg", 0.1515, 0.6345, 0.1656], ["Mg", 0.9507, 0.4342, 0.9558], ["Mg", 0.7993, 0.6779, 0.9908], ["O", 0.171, 0.7699, 0.9104], ["Mg", 0.9884, 0.8916, 0.5947], ["O", 0.7092, 0.6327, 0.3451], ["O", 0.0432, 0.2432, 0.6547], ["O", 0.8296, 0.8097, 0.6362], ["O", 0.2637, 0.4623, 0.8579], ["Mg", 0.1411, 0.9471, 0.1919], ["O", 0.7788, 0.0072, 0.9483], ["Hf", 0.5923, 0.902, 0.9956], ["Mg", 0.5303, 0.719, 0.7818], ["O", 0.6569, 0.2154, 0.1789], ["O", 0.0317, 0.5946, 0.3036], ["O", 0.2091, 0.0946, 0.7192], ["O", 0.576, 0.5645, 0.8698], ["Mg", 0.7038, 0.43, 0.6015], ["Hf", 0.5917, 0.0341, 0.4828], ["O", 0.6718, 0.6149, 0.6222], ["Mg", 0.5586, 0.067, 0.2196], ["Hf", 0.7566, 0.9448, 0.7594], ["Hf", 0.1165, 0.9408, 0.8362], ["O", 0.8056, 0.4567, 0.7547], ["O", 0.6496, 0.2744, 0.9397], ["O", 0.1706, 0.6169, 0.66], ["Mg", 0.3343, 0.13, 0.019], ["Mg", 0.7617, 0.5175, 0.1992], ["O", 0.2631, 0.6677, 0.4492], ["Mg", 0.2764, 0.4963, 0.5508], ["O", 0.3706, 0.2742, 0.1422], ["O", 0.9442, 0.6549, 0.8643], ["O", 0.7106, 0.7812, 0.8467], ["Mg", 0.1447, 0.1396, 0.5333], ["Hf", 0.1842, 0.2884, 0.7775], ["O", 0.0519, 0.4251, 0.7988], ["O", 0.8474, 0.3834, 0.2776], ["Hf", 0.122, 0.6024, 0.8464], ["O", 0.9857, 0.0472, 0.5073], ["O", 0.7415, 0.1252, 0.7025], ["O", 0.4798, 0.6893, 0.2378], ["Hf", 0.076, 0.6357, 0.4865], ["Hf", 0.3745, 0.8015, 0.3495], ["Mg", 0.9179, 0.7559, 0.3055], ["Hf", 0.8248, 0.6413, 0.7253], ["Hf", 0.4395, 0.4551, 0.7895], ["Hf", 0.5335, 0.5451, 0.3605], ["O", 0.8472, 0.3335, 0.5321], ["O", 0.4658, 0.0046, 0.0789], ["O", 0.6286, 0.9022, 0.6054], ["Mg", 0.9712, 0.4165, 0.6389], ["Hf", 0.4557, 0.2894, 0.5171], ["O", 0.7561, 0.1158, 0.4441], ["O", 0.0995, 0.4445, 0.4911], ["Mg", 0.54, 0.3237, 0.0951], ["O", 0.5237, 0.9285, 0.3422], ["O", 0.4074, 0.196, 0.8502], ["O", 0.2016, 0.1066, 0.1692], ["O", 0.1647, 0.3886, 0.2131], ["Hf", 0.2649, 0.4152, 0.0445], ["Mg", 0.7146, 0.276, 0.3488], ["O", 0.5064, 0.7066, 0.4646], ["O", 0.32, 0.8966, 0.4928], ["O", 0.613, 0.3967, 0.4475], ["Mg", 0.0514, 0.1626, 0.0633], ["O", 0.007, 0.7909, 0.4551], ["O", 0.2518, 0.8129, 0.1982], ["Mg", 0.8868, 0.0199, 0.3547], ["Mg", 0.3067, 0.8326, 0.0151], ["O", 0.4053, 0.6047, 0.6912], ["O", 0.6478, 0.7246, 0.0786], ["O", 0.7992, 0.5041, 0.0251], ["O", 0.1447, 0.8521, 0.677], ["O", 0.8845, 0.7491, 0.126]]}, "structure_after_r2scan": {"lattice_angstrom": [[10.931, 0.031, 0.321], [0.031, 11.025, -0.219], [0.321, -0.219, 10.888]], "sites_fractional": [["O", 0.181, 0.2532, 0.9628], ["O", 0.4122, 0.8429, 0.7313], ["O", 0.9498, 0.9677, 0.7628], ["Mg", 0.6416, 0.7961, 0.2505], ["O", 0.5776, 0.0003, 0.839], ["Hf", 0.8758, 0.9376, 0.1052], ["O", 0.6853, 0.9454, 0.1524], ["O", 0.0969, 0.5333, 0.0264], ["O", 0.9377, 0.5952, 0.5923], ["Mg", 0.7088, 0.4395, 0.8918], ["O", 0.5511, 0.1696, 0.3826], ["Hf", 0.6726, 0.7511, 0.5147], ["O", 0.4413, 0.4281, 0.9876], ["O", 0.4976, 0.1141, 0.6102], ["Hf", 0.4936, 0.6057, 0.0641], ["O", 0.9253, 0.264, 0.9789], ["Hf", 0.4031, 0.0299, 0.7587], ["Mg", 0.5965, 0.1958, 0.7784], ["Hf", 0.2315, 0.24, 0.2867], ["Hf", 0.7734, 0.1828, 0.0262], ["Hf", 0.3142, 0.7496, 0.6153], ["O", 0.3194, 0.3401, 0.6587], ["O", 0.2992, 0.1868, 0.4429], ["Hf", 0.8992, 0.176, 0.5852], ["O", 0.0392, 0.9774, 0.0082], ["O", 0.5621, 0.3459, 0.6778], ["O", 0.7434, 0.8679, 0.387], ["O", 0.3824, 0.4278, 0.4248], ["O", 0.9796, 0.9328, 0.2543], ["O", 0.8841, 0.1183, 0.1624], ["O", 0.3104, 0.5836, 0.1129], ["Hf", 0.9921, 0.3984, 0.347], ["O", 0.2825, 0.9861, 0.9144], ["O", 0.0484, 0.2249, 0.3455], ["O", 0.4621, 0.7615, 0.9625], ["O", 0.5693, 0.4799, 0.1905], ["Mg", 0.1434, 0.6372, 0.1721], ["Mg", 0.9575, 0.4337, 0.9685], ["Mg", 0.8077, 0.6787, 0.0009], ["O", 0.1763, 0.77, 0.9102], ["Mg", 0.9922, 0.8909, 0.5936], ["O", 0.6943, 0.6335, 0.3537], ["O", 0.0377, 0.2469, 0.672], ["O", 0.8269, 0.809, 0.6312], ["O", 0.2627, 0.4581, 0.8618], ["Mg", 0.1326, 0.9476, 0.1688], ["O", 0.7775, 0.0087, 0.9506], ["Hf", 0.5936, 0.896, 0.9969], ["Mg", 0.5312, 0.7072, 0.7853], ["O", 0.6464, 0.2145, 0.1662], ["O", 0.0218, 0.5895, 0.31], ["O", 0.2181, 0.0868, 0.721], ["O", 0.5761, 0.5579, 0.8746], ["Mg", 0.7061, 0.4343, 0.5933], ["Hf", 0.6236, 0.0228, 0.4676], ["O", 0.6654, 0.62, 0.6364], ["Mg", 0.5471, 0.0684, 0.2181], ["Hf", 0.7602, 0.9477, 0.758], ["Hf", 0.1218, 0.9359, 0.8316], ["O", 0.8057, 0.4635, 0.7434], ["O", 0.655, 0.2791, 0.9306], ["O", 0.1813, 0.6119, 0.6576], ["Mg", 0.3323, 0.1296, 0.0193], ["Mg", 0.7518, 0.5196, 0.2025], ["O", 0.2657, 0.6745, 0.4341], ["Mg", 0.2624, 0.4718, 0.5588], ["O", 0.3622, 0.2742, 0.1464], ["O", 0.945, 0.6613, 0.8633], ["O", 0.7108, 0.785, 0.8501], ["Mg", 0.2015, 0.059, 0.537], ["Hf", 0.1795, 0.2835, 0.7789], ["O", 0.0525, 0.4323, 0.8031], ["O", 0.8352, 0.3852, 0.2685], ["Hf", 0.1247, 0.6031, 0.8478], ["O", 0.0133, 0.0473, 0.5101], ["O", 0.7585, 0.1249, 0.6973], ["O", 0.4736, 0.6903, 0.2495], ["Hf", 0.0827, 0.6392, 0.4807], ["Hf", 0.361, 0.8151, 0.3417], ["Mg", 0.9085, 0.7822, 0.3172], ["Hf", 0.8245, 0.6492, 0.7285], ["Hf", 0.4416, 0.4481, 0.7926], ["Hf", 0.5169, 0.545, 0.3671], ["O", 0.869, 0.3438, 0.5175], ["O", 0.4581, 0.9993, 0.0796], ["O", 0.6285, 0.9112, 0.6087], ["Mg", 0.9734, 0.4242, 0.6453], ["Hf", 0.4603, 0.2786, 0.5139], ["O", 0.781, 0.1239, 0.4342], ["O", 0.1028, 0.4444, 0.4895], ["Mg", 0.5326, 0.3227, 0.0912], ["O", 0.5141, 0.9303, 0.3405], ["O", 0.4169, 0.1904, 0.8533], ["O", 0.193, 0.1076, 0.1662], ["O", 0.1498, 0.3888, 0.2162], ["Hf", 0.258, 0.4152, 0.0504], ["Mg", 0.7083, 0.2708, 0.3341], ["O", 0.4891, 0.7137, 0.4863], ["O", 0.3057, 0.9064, 0.4982], ["O", 0.6098, 0.4003, 0.444], ["Mg", 0.0474, 0.1663, 0.0614], ["O", 0.0155, 0.7933, 0.448], ["O", 0.2475, 0.8214, 0.1945], ["Mg", 0.9394, 0.0834, 0.3373], ["Mg", 0.3108, 0.8389, 0.0077], ["O", 0.4089, 0.5945, 0.6997], ["O", 0.6452, 0.7192, 0.0826], ["O", 0.7999, 0.506, 0.026], ["O", 0.149, 0.8415, 0.6709], ["O", 0.881, 0.7594, 0.1377]]}, "run_times": ["r²SCAN and HSE06 on the channel in our DFT code, 2 runs (3 to 12 atoms): 17 to 235 s each on 16 vCPUs (AMD EPYC, Intel Xeon).", "melt, quench and vibrations of the glass with PET-MAD, 6 runs (110 atoms): 1,648 to 2,528 s each on 4 vCPUs (AMD EPYC).", "r²SCAN relaxation of the glass in our DFT code, 6 runs (110 atoms): 123 to 495 s each on 16 vCPUs (AMD EPYC, Intel Xeon).", "levels of the glass in our DFT code, once with HSE06 and twice with dielectric-dependent PBE0, 6 runs (110 atoms): 381 to 506 s each on 16 vCPUs (AMD EPYC).", "melt and quench of the film with PET-MAD, 16 runs (162 atoms): 2,779 to 4,248 s each on 4 vCPUs (AMD EPYC).", "relaxation of the sheet on the film with PET-MAD and D3, 16 runs (198 atoms): 366 to 785 s each on 4 vCPUs (AMD EPYC, Intel Xeon).", "r²SCAN+rVV10 relaxation of the stack in our DFT code, 15 runs (198 atoms): 132 to 308 s each on 16 vCPUs (AMD EPYC, Intel Xeon).", "r²SCAN+rVV10 relaxation of the stack in our DFT code, with no result as it stopped with an error, 2 runs: 454 to 759 s each on 16 vCPUs (AMD EPYC, Intel Xeon)."]}